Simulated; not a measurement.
{"property": "adsorption energy", "adsorbate": "Hf(NMe2)4", "adsorbate_name": "tetrakis(dimethylamido)hafnium", "adsorbate_formula": "C8H24HfN4", "surface": "W(110), with half a layer of O in threefold hollows (2×1)", "series": ["Adsorption of compounds of Hf on W(110), with half a layer of O in threefold hollows (2×1), changing the ligands", "Adsorption of the compounds M(NMe2)4 on W(110), with half a layer of O in threefold hollows (2×1), changing the central atom M", "Adsorption of Hf(NMe2)4 on metals with adsorbed O, changing the metal, with its usual cover of O"], "definition": "The energy of the slab with one adsorbate, less those of the relaxed clean slab and the free adsorbate, so that a negative one means binding. It has no zero-point, thermal or spin–orbit term.", "method": "Plane-wave PAW DFT, with a dipole correction and Gaussian smearing of 0.2 eV, extrapolated to none. r²SCAN+rVV10 relaxed the slabs at a cutoff of 570 eV with a Γ-centred 3×3 mesh. rev-vdW-DF2 and vdW-DF2 each relaxed the lowest structure and its references again, with no search of its own (so a looser form may be lower in it) and with the slab scaled to its own lattice, at 510 eV (570 for vdW-DF2). The free adsorbate is in a box, at Γ with 0.01 eV of smearing, relaxed from a conformer that the learned potential OrbMol chose. The DFT code's cutoffs are the middle of a smooth edge, and its single points have its search for lower electronic states. The slab's runs have no spin.", "slab": "The slab was cut from the bulk crystal, with 4 atomic layers. The lowest 2 are held at the bulk's places. Its cell has 64 W and 8 O, and one adsorbate on one side, which is 0.88 per nm².", "search": "The learned potential PET-MAD with D3 and another learned potential proposed poses from 240 starts and 48 further moves. DFT took a few steps in 12 trials, and went on to relax 2. The search was for the whole molecule, and didn't look for its reactions, whose products may lie much lower. Starts were put in contact, so a barrier may lie between the gas and a structure here.", "known_errors": "This sort of face wasn't checked against measurements. On others r²SCAN+rVV10 mostly bound small adsorbates too strongly, with mean errors of 23% for atoms, radicals and CO on bare metals, 31% for other molecules there and 41% on bare conducting compounds. Against the RPA on its own structures, on Cu, Ru, Mo and TiN, r²SCAN+rVV10 bound molecules more strongly by 0.42 eV on average (44%, in 38 cases), and atoms and radicals by 0.45 eV (12%, in 17). rev-vdW-DF2 did so by 21% and 13%. In 70 random cases, two searches that were at least as thorough as this one differed by over 0.05 eV in five (by up to 1.2 eV, or about 50%), and in a sixth only one of them found a minimum with the molecule whole. So a lower structure is missed in a few per cent or more. In 25 cases, 1.3 to 2 times the area moved the energy by 0.02 eV on average (1%), and 0.19 at most. On ten metallic faces two more held layers moved CO's and O's energies by 0.06 eV on average (2%), and by 0.13 at most.", "doubts": ["Some of these results are doubtful; see the notes after them."], "adsorption_energy_eV": {"r²SCAN+rVV10": -3.05, "rev-vdW-DF2": -2.48, "vdW-DF2": -1.76}, "agreement": "The 3 functionals agree on the sign. They span 1.29 eV, or 42% of r²SCAN+rVV10's value.", "lower_product_from_another_start": {"about": "So in r²SCAN+rVV10 the whole adsorbate is at best metastable. The barrier to this wasn't calculated and may be high, and other products may lie lower.", "binding": "It is split into C6H18HfN3 (bonded to the surface's O and W) and C2H6N (bonded to the surface's W). Within the adsorbate 1 Hf–N bond opened.", "energy_from_the_same_zero_eV": {"r²SCAN+rVV10": -3.3, "rev-vdW-DF2": -2.72, "vdW-DF2": -1.83}}, "in_r²SCAN+rVV10": {"geometry": {"about": "A bond here is a distance within 0.4 Å of the sum of two covalent radii, or 0.3 Å with H.", "binding": "Its Hf is bonded to 2 O of the surface; 1 of its N is bonded to 1 W of the surface; 1 of its N is bonded to 2 W of the surface.", "bonds_to_the_surface": {"adsorbate Hf (which had bonds to 4 N) to surface O (which had bonds to 3 W)": {"ang": [2.2, 2.25], "bond_index_ICOBI": [0.38, 0.36]}, "adsorbate N (which had bonds to 2 C and 1 Hf) to surface W (which had 1 O among its neighbours)": {"ang": [2.3, 2.39], "bond_index_ICOBI": [0.43, 0.34]}, "adsorbate N (which had bonds to 2 C and 1 Hf) to surface W (which had 2 O among its neighbours)": {"ang": [2.51], "bond_index_ICOBI": [0.2]}}, "height_of_its_lowest_N_over_the_outermost_O_ang": 0.95, "its_most_changed_bonds_free_and_adsorbed_ang": {"Hf–N": [[2.035, 2.476], [2.034, 2.256], [2.034, 2.046], [2.034, 2.045]], "C–N": [[1.445, 1.49], [1.445, 1.486], [1.449, 1.482], [1.449, 1.476]], "C–H": [[1.101, 1.09], [1.101, 1.092], [1.096, 1.089], [1.096, 1.091]]}, "largest_move_in_the_slab_but_for_H_ang": {"W": 0.25}, "shortest_distance_to_its_periodic_images_ang": 2.99}, "parts_of_the_energy_eV": {"straining_the_slab": 0.82, "straining_the_adsorbate": 2.91, "between_its_periodic_images_without_the_slab": -0.03, "joining_the_two_in_those_shapes": -6.75}, "rVV10's_term_within_the_whole_eV": -1.42, "bader_charges_e": {"net_on_the_adsorbate's_atoms": 0.28, "at_its_closest_bonds_before_and_after": {"adsorbate Hf (which had bonds to 4 N)": [2.4, 2.52], "surface O (which had bonds to 3 W)": [-1.14, -1.26], "surface W (which had 1 O among its neighbours)": [0.38, 0.54], "adsorbate N (which had bonds to 2 C and 1 Hf)": [-1.27, -1.22]}}, "dipole_of_the_free_adsorbate_debye": 0.01, "work_function_clean_and_covered_eV": [5.13, 3.56], "d_band_centre_of_the_clean_site_from_the_fermi_level_eV": {"W": -0.18}, "structure": {"about": "In Å, from the slab's nearest atom, with z along the outward normal.", "cell_ang": [[10.951, 0.0, 0.0], [-3.65, 10.325, 0.0], [0.0, 0.0, 32.0]], "adsorbate": ["Hf -5.00 -1.23 1.80", "C -4.06 -2.90 4.23", "N -4.81 -2.89 2.98", "C -5.21 -4.24 2.65", "H -4.68 -3.27 5.06", "H -3.19 -3.56 4.15", "H -3.71 -1.90 4.50", "H -4.34 -4.92 2.63", "H -5.68 -4.30 1.67", "H -5.92 -4.64 3.39", "C -5.09 1.62 3.02", "N -5.16 0.19 3.26", "C -5.57 -0.05 4.64", "H -4.30 2.10 3.62", "H -4.91 1.85 1.97", "H -6.04 2.11 3.29", "H -5.78 -1.10 4.81", "H -6.48 0.52 4.87", "H -4.80 0.28 5.36", "C -2.03 -1.81 1.73", "N -2.73 -0.77 0.94", "C -2.41 0.52 1.60", "H -2.32 -2.82 1.43", "H -2.26 -1.69 2.80", "H -0.94 -1.72 1.63", "H -2.95 1.34 1.12", "H -2.73 0.50 2.65", "H -1.34 0.73 1.56", "C -7.88 -2.36 1.89", "N -7.19 -1.21 1.26", "C -7.82 0.00 1.86", "H -7.55 -3.30 1.44", "H -7.65 -2.39 2.96", "H -8.96 -2.29 1.77", "H -7.32 0.91 1.53", "H -8.88 0.05 1.58", "H -7.76 -0.05 2.96"], "nearest_atoms_of_the_slab": ["O 0.00 0.00 0.00", "O -10.14 -2.61 -0.05", "O -5.37 0.11 0.09", "O -4.66 -2.59 0.04", "W -7.03 -0.91 -1.01", "W -1.54 -0.86 -1.13", "O -6.42 2.59 -0.04", "O -0.93 2.60 -0.06", "W -2.40 1.80 -1.28", "W -4.09 -0.89 -1.17", "O -3.71 -5.17 -0.04", "W -3.25 -3.51 -1.20", "W -8.71 -3.53 -1.20", "O -9.20 -5.18 -0.04", "W -7.87 1.74 -1.25", "W -9.63 -0.95 -1.20", "W -6.10 -3.43 -1.27", "W -5.03 1.68 -1.22", "W -0.62 -3.42 -1.26", "W -5.15 -5.99 -1.24", "W 0.45 1.64 -1.20", "W -3.32 4.34 -1.24", "W -7.77 -6.09 -1.20"]}}, "as_the_other_functionals_relaxed_it": {"rev-vdW-DF2": {"lattice_longer_by_percent": 0.3, "bond_from_its_Hf_to_O_ang": 2.21}, "vdW-DF2": {"lattice_longer_by_percent": 2.7, "binding": "Its Hf is bonded to 2 O of the surface; 2 of its N are each bonded to 1 W of the surface.", "bond_from_its_Hf_to_O_ang": 2.28}}, "orbital_levels_from_the_vacuum_eV": {"about": "An empty level within 1.2 eV of the vacuum is left out.", "r²SCAN+rVV10": {"free_adsorbate": {"highest_filled": -4.74}}}, "notes_on_the_results": {"doubts": ["It counts as whole, but has 1 Hf–N bond stretched by over 18%, and so has gone part of the way to a reaction."]}, "runs_below": "They are those on the slab with its adsorbate, and any that ran out of memory. The references' had like inputs, and are left out with their warnings. The first steps were stopped after six on purpose, which the DFT code can call a failure.", "run_times": ["run in the DFT code that needed more memory, 11 runs: 73 to 211 s each on 8 vCPUs (AMD EPYC).", "relaxations with a learned potential, and not DFT (109 atoms): 29 s on one shared H100.", "search for poses with the learned potential PET-MAD-S 1.6.0 and D3 (109 atoms): 2,209 s on 16 vCPUs (AMD EPYC).", "r²SCAN+rVV10 first steps from several poses in the DFT code, 4 runs (109 atoms): 546 to 1,693 s each on 16 vCPUs (AMD EPYC).", "r²SCAN+rVV10 relaxation, 2 runs (109 atoms): 1,221 to 1,266 s each on 16 vCPUs (AMD EPYC, Intel Xeon).", "r²SCAN+rVV10 single point, 2 runs (109 atoms): 445 to 879 s each on 16 vCPUs (Intel Xeon).", "rev-vdW-DF2 relaxation, 2 runs (109 atoms): 592 to 835 s each on 8 vCPUs (AMD EPYC).", "rev-vdW-DF2 single point, 2 runs (109 atoms): 110 to 113 s each on 16 vCPUs (AMD EPYC).", "vdW-DF2 relaxation, 2 runs (109 atoms): 1,100 to 1,126 s each on 16 vCPUs (AMD EPYC).", "vdW-DF2 single point, 2 runs (109 atoms): 133 to 152 s each on 16 vCPUs (AMD EPYC)."]}